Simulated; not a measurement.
{"formula": "Ca2SiO4", "space_group": "C2/c", "property": "orbital make-up of the electronic states", "method": {"name": "r²SCAN, with Löwdin's projections of the states", "program": "our DFT code", "known_error": "In our tests on 61 crystals, our DFT code and VASP agreed within 0.05 eV on a centre and 1 point on a share nine times in ten, but another choice of orbitals often changes a share by 10 to 60% of itself, and typically moves a centre by 0.1 eV, or by 0.3 for an early metal's d and 0.7 for a metal's p."}, "notes": ["Our DFT code projects the states on free atoms' orbitals, made orthogonal by Löwdin's method, and our own script averages over energy, so counts and shares are approximate.", "A shell's centre is the mean energy of the middle 80% of its filled states, over all its element's atoms, and its marks are the means around their 10% and 90% points. Its count includes its share of the bonds, so a formally empty shell has one too.", "What a shell has below the lowest energy that is counted, as in the 2s bands of N, O and F, is left out, so its count can be short.", "Energies are from the valence-band top, and states are counted down to −12 eV. A shell may have gaps between its marks, so its centre is a mean and needn't be a level. Weight in a distant band can pull a mark far out, and the centre too.", "The shares of the highest filled and the lowest empty state are means over any states that are degenerate with them. Those within 0.3 eV can differ, since a flatter band nearby can outweigh that state.", "The empty d shell of Ca is projected on for the shares, and not for the counts.", "The d shell of Ca is wide enough to take in part of the neighbours' states, so its weight in the filled states can be too high.", "The remaining notes are on the crystal's structure and ground state.", "The gap in r²SCAN is typically 20 to 30% too narrow, by our tests."], "caution": "Some of these results are doubtful; see the notes after them.", "structure": {"cell": {"a": 16.389, "b": 5.401, "c": 9.981, "beta": 124.71}, "sites": [["Ca", "4c", 0.25, 0.25, 0], ["Ca", "4e", 0, 0.6378, 0.25], ["Ca", "8f", 0.1638, 0.2349, 0.5924], ["Si", "8f", 0.1066, 0.2107, 0.2099], ["O", "8f", 0.0053, 0.306, 0.4068], ["O", "8f", 0.1159, 0.0781, 0.767], ["O", "8f", 0.1677, 0.3934, 0.3704], ["O", "8f", 0.1706, 0.2228, 0.1279]], "relaxed_in": "r²SCAN", "starting_structure": "a calculated one from the Alexandria database"}, "values": {"filled_shells": {"Si 3p": {"electrons_per_atom": 0.9, "centre_eV": -3.79, "lower_mark_eV": -4.3, "upper_mark_eV": -2.4}, "O 2p": {"electrons_per_atom": 5.3, "centre_eV": -2.26, "lower_mark_eV": -4.5, "upper_mark_eV": -0.6}}, "shares_within_0.3_eV_of_the_valence_band_top_percent": {"O 2p": 95, "Ca 3d": 2, "Si 3p": 1, "the rest": 2}, "shares_within_0.3_eV_of_the_conduction_band_bottom_percent": {"Ca 3d": 11, "O 2p": 3, "the rest": 86}, "shares_of_the_highest_filled_state_percent": {"O 2p": 97, "Si 3p": 1, "Ca 3d": 1, "the rest": 2}, "shares_of_the_lowest_empty_state_percent": {"Ca 3d": 9, "O 2p": 1, "the rest": 90}}, "ground_state": {"method": "r²SCAN", "program": "our DFT code", "energy_above_hull_meV_per_atom": 57, "magnetic_order": "none"}, "notes_on_the_results": {"notes": ["The rest of the states lies in shells that aren't named, such as most elements' outer s, or in no orbital, as between the atoms. At the conduction-band bottom it is so large that the named shells are a poor description. Most metals' empty p shells aren't projected on, so their neighbours' counts and shares take in part of that weight.", "The remaining notes are on the crystal's structure and ground state.", "The crystal lies 57 meV per atom above another structure of this formula, a measured one (COD 9014595) in space group Pnma."]}, "run_times": {"this_property": ["Our DFT code, r²SCAN single point with density of states, 2 runs (28 atoms, 6×6×6 k-mesh, 12×12×12 k-mesh for the density of states): 2.2 min each on 16 vCPUs (AMD EPYC).", "Of these, the runs added for the analysis of the shells (methods run: r²SCAN) used 36 vCPU-minutes.", "Of these, the runs added for the analysis of the band edges (methods run: r²SCAN) used 35 vCPU-minutes.", "A calculation may also rest on runs that weren't added for it."]}}